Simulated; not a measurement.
{"stack_from_the_bottom_up": "TiN(001) | Cu(111)", "subject": "The electrical resistance and the adhesion of a clean, sharp join of two conductors, as at the floor of a via in a chip's wiring.", "series": ["Sharp joins of Cu and TiN (what changes is their faces or their orientation, and with those the strains of the match)", "Sharp joins with TiN(001) (what changes is the other conductor, and with it the match of the lattices)", "Sharp joins with Cu(111) (what changes is the other conductor, and with it the match of the lattices)"], "method": {"structure": "Plane-wave PAW r²SCAN in our DFT code, at 0 K, with a smooth cutoff centred on 510 eV and no spin–orbit coupling. The slab has 55 atoms and 27 Å², with vacuum beyond it and a dipole correction. Its crystals share one plane lattice, at which each bulk was relaxed along the normal. Each lead's outer planes keep that bulk's spacing, and the upper ones move as one block. The rest was relaxed with 28 k-points in the plane and 0.2 eV of Gaussian smearing, without spin.", "search": "The learned potentials PET-MAD-XS and PET-MAD proposed forms, in 360 relaxations and short anneals. Those varied each crystal's translation and twin, and the number of each lead's atoms at its face (by whole formula units), which come from or go to its bulk. 2 of 2 independent searches ended within 0.01 J/m² of PET-MAD's lowest. r²SCAN relaxed 8 forms, and the lowest that kept both leads' crystals whole is given. The faces, their terminations and orientation, and the repeat were chosen, and not searched. The interfaces were kept sharp, so mixing and reaction weren't tried.", "resistance": "Landauer transmission at zero bias between two semi-infinite perfect crystals, from plane-wave PAW DFT in our DFT code, in r²SCAN, PBEsol and LAK (the meta-GGA of Lebeda, Aschebrock and Kümmel), all on one structure. The junction's potential comes from a slab of 110 atoms, with about 15 Å or more of each crystal, k-points that span 38 Å or more, a Gaussian smearing of 0.1 eV and no search for lower electronic states. Each crystal's potential comes from a bulk run of its own. The plane waves fade out smoothly around 510 eV in r²SCAN, 480 eV in PBEsol and 570 eV in LAK. The conductance per area, G, is averaged over the electrons' energies at 300 K, with the atoms at rest, and is summed over 194 inequivalent k-points in r²SCAN, on a fixed mesh of 24×16. With G₁ and G₂ the perfect crystals' ballistic conductances, the specific resistance is 1/G − (1/G₁ + 1/G₂)/2, a formula that takes the arriving electrons' directions to be randomised. 1 fΩ m² is 10⁻¹⁵ Ω m².", "adhesion": "The work of adhesion parts two materials. A bare lead is left with a perfect, pure face, for which any atoms come from or go to its bulk. Each half keeps the stack's plane lattice, and was shaken and relaxed by r²SCAN, with no search for reconstructions. The energies are single points with 64 k-points and 0.15 eV of smearing, extrapolated to none, each with a search for lower electronic states, which tries other magnetic orders in r²SCAN only. PBEsol and RPBE use r²SCAN's structures, scaled evenly to their own mean volume of the two leads."}, "checks_and_errors": {"resistance": "This method missed its lab check. On sharp joins of 27 pairs of elemental metals, the main method differed from the resistances measured in cold, mostly sputtered multilayers by a factor of 1.8 on average, with 16 too high, and several off by over threefold. A magnet counted by a quarter of the sum of its two spins' resistances. Without the 4 pairs that mix most in those samples the mean factor was 1.6. Where two pairs' measurements differ by over 75%, it ordered them rightly 83% of the time. Through a layer of h-BN it was many orders of magnitude under the one measurement, whose transferred sheet may not have been in clean contact. We found no usable measurement for a conducting liner, a residue or a compound's join. As a second code, SIESTA with TBtrans repeated 88 of our smaller junctions in PBEsol, on the same structures and by the same formula. Of those, 53 had a liner or residue, and 81 were drawn at random. It gave no result on 2 more. It hadn't finished 2 more. Our DFT code's whole resistance differed from SIESTA's by a median 1.9%, and by at most 17%.", "adhesion": "Works of adhesion missed our lab check, on 12 similar pairs, nearly all with Cu. Clean cells at 0 K differed from the measurements, most of which were made hot, by 99% of their size on average (10 too high).", "our_tests_of_these_stacks": "In 12 stacks, longer leads with refined k-points moved the resistance by under 4%, but by 9% through graphene. In eight, denser k-points moved the work by under 1%. Relaxing 4 Å more of each lead moved the work by up to 3%, and the resistance by up to 4% in six joins and by 5, 9 and 21% through three crystalline films. In 12 joins drawn at random, a search of twice the effort from another seed found a form over 0.01 J/m² lower once, by 0.02 J/m². Another orientation can change both values far more. ", "limits": "A real join is often rough, mixed or contaminated. A small repeat has no widely spaced misfit dislocations, and fixes the crystals' orientation and strain."}, "layers_in_r²SCAN": {"lower TiN": {"crystal": "rock salt", "surface_cells": 3, "principal_strains_in_the_plane_percent": [1.7, -0.2], "strain_along_the_normal_percent": -0.3}, "upper Cu": {"crystal": "fcc", "surface_cells": 5, "principal_strains_in_the_plane_percent": [0.2, -1.7], "strain_along_the_normal_percent": 0.5, "least_angle_between_its_closest_rows_of_metal_atoms_and_those_of_the_crystal_below_deg": 14}, "atoms_added_to_the_lower_and_the_upper_lead's_perfect_face": [0, 0]}, "resistance": {"by_method": {"r²SCAN": {"specific_resistance_fOhm_m2": 1.51, "conductance_per_fOhm_m2": 0.4159, "perfect_crystal's_ballistic_conductance_per_fOhm_m2": 1.12, "percent_of_channels_reflected": 62.9, "percent_that_must_reflect_for_want_of_a_channel_at_the_same_wavevector_of_this_cell": 24.0, "change_in_the_resistance_on_every_other_k_point_percent": -0.3}, "PBEsol": {"specific_resistance_fOhm_m2": 1.48, "conductance_per_fOhm_m2": 0.4212, "perfect_crystal's_ballistic_conductance_per_fOhm_m2": 1.12, "percent_of_channels_reflected": 62.4, "percent_that_must_reflect_for_want_of_a_channel_at_the_same_wavevector_of_this_cell": 24.0, "change_in_the_resistance_on_every_other_k_point_percent": -0.2}, "LAK": {"specific_resistance_fOhm_m2": 1.51, "conductance_per_fOhm_m2": 0.4163, "perfect_crystal's_ballistic_conductance_per_fOhm_m2": {"lower TiN": 1.13, "upper Cu": 1.12}, "percent_of_channels_reflected": {"lower TiN": 63.0, "upper Cu": 62.8}, "percent_that_must_reflect_for_want_of_a_channel_at_the_same_wavevector_of_this_cell": {"lower TiN": 24.0, "upper Cu": 24.0}, "change_in_the_resistance_on_every_other_k_point_percent": -0.3}}, "range_across_methods_as_percent_of_their_mean": 2.1, "what_it_adds_to_a_via_of_10_by_10_nm_in_r²SCAN_ohm": 15.1, "specific_resistance_if_the_join_scattered_every_electron_at_random_from_r²SCAN's_leads_fOhm_m2": 0.892}, "adhesion": {"lower TiN | upper Cu": {"work_of_adhesion_J_m2": {"r²SCAN": 1.32, "PBEsol": 1.43, "RPBE": 0.7}, "work_functions_of_the_parted_faces_in_r²SCAN_eV": {"lower half": 2.79, "upper half": 4.88}}}, "other_low_forms": [{"r²SCAN_energy_over_the_given_form_J_m2": 0.028, "r²SCAN_specific_resistance_fOhm_m2": 1.6}], "bonds_and_charges_in_r²SCAN": {"lower TiN | upper Cu": {"spacing_of_the_two_first_layers_A": 2.4, "their_ranges_of_heights_A": [0.06, 0.53], "pairs_of_the_two_materials": {"N-Cu": {"shortest_A": 2.14, "within_2.44_A": {"per_nm2": 7.3, "mean_A": 2.14}}, "Ti-Cu": {"shortest_A": 2.63, "within_3.32_A": {"per_nm2": 40.3, "mean_A": 2.95}}}, "atoms_at_the_interface": {"lower TiN": {"N": {"atoms": 3, "mean_bader_charge_e": -1.73}, "Ti": {"atoms": 3, "mean_bader_charge_e": 1.82}}, "upper Cu": {"Cu": {"atoms": 5, "mean_bader_charge_e": -0.06}}}}, "the leads' deeper relaxed planes": {"lower TiN": {"N": {"atoms": 6, "mean_bader_charge_e": -1.83}, "Ti": {"atoms": 6, "mean_bader_charge_e": 1.82}}, "upper Cu": {"Cu": {"atoms": 10, "mean_bader_charge_e": 0.01}}}, "net_bader_charge_e_per_nm2": {"lower TiN": 1.0, "upper Cu": -1.0}}, "structure": {"about": "The relaxed slab. Its first 12 atoms and its next 10 are perfect crystal, which the lower and the upper lead continue.", "cell_A": [[4.3058, 0.0, 0.0], [-2.1529, 6.3347, 0.0], [0.0, 0.0, 33.0]], "atoms_A": [["N", 2.153, 0.0, 8.609], ["N", 0.0, 2.112, 8.609], ["N", 2.153, 4.223, 8.609], ["Ti", 0.0, 0.0, 8.609], ["Ti", 2.153, 2.112, 8.609], ["Ti", 0.0, 4.223, 8.609], ["N", 0.0, 0.0, 6.5], ["N", 2.153, 2.112, 6.5], ["N", 0.0, 4.223, 6.5], ["Ti", 2.153, 0.0, 6.5], ["Ti", 0.0, 2.112, 6.5], ["Ti", 2.153, 4.223, 6.5], ["Cu", 2.203, 5.915, 23.586], ["Cu", 2.203, 0.848, 23.586], ["Cu", 0.05, 2.114, 23.586], ["Cu", 2.203, 3.381, 23.586], ["Cu", 0.05, 4.648, 23.586], ["Cu", -0.644, 5.915, 25.661], ["Cu", 3.662, 0.848, 25.661], ["Cu", 1.509, 2.114, 25.661], ["Cu", -0.644, 3.381, 25.661], ["Cu", 1.509, 4.648, 25.661], ["N", -2.152, 6.322, 14.941], ["N", 2.154, 2.112, 14.906], ["N", 0.001, 4.235, 14.94], ["Ti", 2.152, 0.015, 14.894], ["Ti", -0.002, 2.111, 14.957], ["Ti", 2.152, 4.207, 14.893], ["N", 2.153, -0.003, 12.842], ["N", 0.0, 2.111, 12.856], ["N", 2.153, 4.226, 12.842], ["Ti", 0.0, 0.011, 12.834], ["Ti", 2.153, 2.111, 12.828], ["Ti", 0.0, 4.212, 12.834], ["N", 0.0, -0.001, 10.723], ["N", 2.153, 2.112, 10.714], ["N", 0.0, 4.224, 10.723], ["Ti", 2.153, 0.003, 10.724], ["Ti", 0.0, 2.111, 10.71], ["Ti", 2.153, 4.221, 10.724], ["Cu", 2.174, 5.988, 17.059], ["Cu", 2.185, 0.859, 17.463], ["Cu", 0.035, 2.109, 17.591], ["Cu", 2.185, 3.358, 17.462], ["Cu", 0.022, 4.565, 17.058], ["Cu", -0.748, 5.88, 19.34], ["Cu", 3.606, 0.814, 19.493], ["Cu", 1.485, 2.11, 19.541], ["Cu", -0.7, 3.405, 19.492], ["Cu", 1.405, 4.674, 19.339], ["Cu", 0.726, 5.901, 21.497], ["Cu", 0.754, 0.831, 21.526], ["Cu", 2.923, 2.114, 21.549], ["Cu", 0.754, 3.397, 21.524], ["Cu", -1.426, 4.661, 21.496]]}, "run_times": ["r²SCAN relaxation of a bulk crystal, in our DFT code, 2 runs (1 to 2 atoms): 4 to 6 s each on 8 vCPUs (AMD EPYC).", "r²SCAN relaxation of the bulk crystals on their common plane lattice, in our DFT code (1 atoms): 68 s on 16 vCPUs (AMD EPYC).", "search for the stack's forms with the learned potentials PET-MAD-XS and PET-MAD, 2 runs (55 atoms): 329 to 423 s each on 16 vCPUs (AMD EPYC).", "r²SCAN relaxation of the stack, in our DFT code, 8 runs (53 to 56 atoms): 11 to 31 s each on one H200.", "r²SCAN single point of a strained bulk crystal, in our DFT code (1 atoms): 37 s on 16 vCPUs (AMD EPYC).", "r²SCAN single point, in our DFT code, 2 runs (55 atoms): 33 to 44 s each on one H200.", "r²SCAN relaxation of one of the parted halves, in our DFT code, 2 runs (25 to 30 atoms): 36 to 38 s each on 16 vCPUs (AMD EPYC).", "r²SCAN single point, in our DFT code, 2 runs (25 to 30 atoms): 305 to 362 s each on 16 vCPUs (AMD EPYC).", "PBEsol relaxation of a bulk crystal, in our DFT code (2 atoms): 9 s on 16 vCPUs (AMD EPYC).", "PBEsol relaxation of a bulk crystal, in our DFT code (1 atoms): 6 s on 8 vCPUs (AMD EPYC).", "PBEsol single point, in our DFT code, 2 runs (25 to 30 atoms): 160 to 184 s each on 16 vCPUs (AMD EPYC).", "RPBE relaxation of a bulk crystal, in our DFT code (2 atoms): 12 s on 16 vCPUs (AMD EPYC).", "RPBE relaxation of a bulk crystal, in our DFT code (1 atoms): 6 s on 8 vCPUs (AMD EPYC).", "RPBE single point, in our DFT code, 2 runs (25 to 30 atoms): 192 to 206 s each on 16 vCPUs (AMD EPYC).", "PBEsol single point, in our DFT code (55 atoms): 21 s on one H200.", "RPBE single point, in our DFT code (55 atoms): 30 s on one H200.", "r²SCAN transmission in our DFT code, 2 runs (110 atoms): 37 to 38 s each on one H200.", "PBEsol transmission in our DFT code (110 atoms): 38 s on one H200.", "LAK transmission in our DFT code (110 atoms): 44 s on one H200."]}